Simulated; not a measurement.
{"formula": "Ca2NiO3Br", "space_group": "P4/nmm", "property": "magnetic ordering temperature, exchange couplings and magnons", "method": {"name": "r²SCAN linear response, with a classical Monte Carlo", "program": "The DFT code and UppASD 6.0.2"}, "notes": ["These values belong to the calculated collinear order, which may well not be the real one, and another order would have others.", "The spins are turned slightly, with all the electrons free to relax, and the energy is mapped on E = −Σ J e·e over pairs of unit vectors, so a positive J favours parallel spins.", "The response leaves out the U with which the crystal was relaxed.", "The Curie–Weiss temperature is much rougher than an ordering temperature, and can have the wrong sign where couplings compete.", "A coupling's neighbours are the number of such pairs that an atom of its first site has, on average.", "The remaining notes are on the crystal's structure and ground state.", "r²SCAN+U+rVV10 can choose the wrong magnetic order, or give one to a crystal that really has none."], "caution": "Some of these results are doubtful; see the notes after them.", "structure": {"origin_choice": 2, "cell": {"a": 3.731, "c": 14.834}, "sites": [["Ca", "2c", 0.25, 0.25, 0.0857], ["Ca", "2c", 0.25, 0.25, 0.3099], ["Ni", "2c", 0.25, 0.25, 0.8072], ["O", "2c", 0.25, 0.25, 0.9354], ["O", "4f", 0.75, 0.25, 0.2106], ["Br", "2c", 0.25, 0.25, 0.5953]], "relaxed_in": "r²SCAN+U+rVV10 (U = 2.4 eV on Ni)", "starting_structure": "a calculated one, made by putting other elements into a structure from the Materials Project or the Crystallography Open Database and relaxing it with the learned potential PET-OMat"}, "values": {"curie_temperature_K": 204, "mean_field_temperature_K": 325, "curie_weiss_temperature_K": 325, "model_keeps_the_order": true, "magnon_bandwidth_meV": 250, "mean_spins_with_what_they_induce_μB": {"Ni": 1.0}, "chief_couplings": [{"pair": "Ni–Ni", "distance_Å": 3.73, "neighbours": 4, "J_meV": 15.0}, {"pair": "Ni–Ni", "distance_Å": 5.28, "neighbours": 4, "J_meV": 0.7}, {"pair": "Ni–Ni", "distance_Å": 6.3, "neighbours": 4, "J_meV": 2.1}, {"pair": "Ni–Ni", "distance_Å": 7.46, "neighbours": 4, "J_meV": 4.0}]}, "ground_state": {"method": "r²SCAN+U+rVV10", "program": "dft", "energy_above_hull_meV_per_atom": 41, "magnetic_order": "ferromagnetic", "kind_of_order_is_decided_in_this_method": false}, "notes_on_the_results": {"notes": ["An oxide or a halide without a gap is often a false metal, whose couplings can be far from the real crystal's.", "In this calculation it is a metal.", "All of one atom's couplings add up to: Ni +84.0 meV. The model fades them out between 12 and 24 Å, and each sum is of the faded ones, though the chief couplings are given whole.", "In the model this order is stable against every small turn, so no spiral, canting or other order lies lower.", "In one direction its order has next to no stiffness, since its layers or chains are hardly coupled or since couplings cancel, and a lone layer or chain of such spins never quite orders. So the Monte Carlo's figure is only an estimate: the temperature at which the order spreads across the finite sample that was simulated, or across one of its layers. Whether and where the real crystal orders would depend on its anisotropy and on quantum fluctuations, which are left out.", "The magnons are from linear spin-wave theory without anisotropy, and the stiffness D of ħω = Dq² is 205 meV Å², the geometric mean of three principal values that run from 18 to 690. That is an exchange stiffness A of 0.80 pJ/m. But the long waves depend too much on distant couplings for that to be given as a value. The higher magnons would be broadened by the electrons' spin flips. The model holds these small moments at a fixed size, so its magnons may be far off.", "The response is on a k-mesh of 676 points, with a smearing of 0.1 eV.", "Moments this small change their size as they turn, which the model leaves out, so the temperatures may be wrong by a factor of two or more.", "A metal's distant couplings converge slowly. In our test on 142 metals of up to 16 atoms, by the force theorem, a k-mesh 1.5 times as fine, with the couplings faded out by 36 Å, changed the mean-field temperature by a median 1%. It changed those stiffnesses and magnon speeds that we would give as values by a median 3%, and one in ten by over 14%, and it reversed the order's stability against small turns in 9 of the metals.", "The remaining notes are on the crystal's structure and ground state.", "The magnetic order is undecided, since the lowest states are too close to rank with confidence.", "The Ni ions lie on a symmetry axis and, by a rough count from the net moment, may have their d level partly filled, and no run started from a Jahn–Teller distortion that alternates from ion to ion. So r²SCAN+U+rVV10 could have missed a gap that needs such a distortion, or an order of the orbitals or charges.", "The crystal comes out as a metal with its U, which suits insulators: a U favours moments, and an order of charges or orbitals that would open a gap can be missed."]}, "run_times": {"this_property": ["r²SCAN single point (14 atoms, 72 k-points, spin-polarised, light settings): 25 s on 4 vCPUs (Intel Xeon).", "r²SCAN single point with exchange couplings (14 atoms, 676 k-points, spin-polarised): 5.0 min on 8 vCPUs (Intel Xeon).", "UppASD, classical Heisenberg Monte Carlo temperature scan with the model's ground state and spin waves (2 spins and 562 couplings per cell, supercells of some thousands of spins): 4.0 min on 2 vCPUs (AMD EPYC).", "Together these used 50 vCPU-minutes."]}}